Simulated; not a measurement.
{"reaction": "[Ru(H₂O)₆]³⁺ + SO₄²⁻ ⇌ [Ru(SO₄)(H₂O)₅]⁺ + H₂O", "what": "Binding of SO₄²⁻, to give Ru(III) with 1 × sulfate, at a net charge of +1", "ligand": {"name": "sulfate", "as_a_neutral_molecule": "H₂SO₄", "SMILES_without_its_movable_protons,_and_with_its_donors_numbered": "[O-:1]S([O-:2])(=[O:3])=[O:4]"}, "about": "An equilibrium in water at 25 °C and infinite dilution, of the sort that decides what wet etches, cleans and polishes dissolve and keep in solution. A complex here has one central atom, and is given in its lowest form found, with whatever number of bound waters that has. Ions and ligands are crossed to fill series, so many of these species would really precipitate, polymerise or react further, or form too slowly to be seen, and none of that is considered.", "series": ["Binding of SO₄²⁻, to give M(III) with 1 × sulfate, at a net charge of +1", "Binding of L, with a charge of −2, to give Ru(III) with 1 × L, at a net charge of +1", "Binding of SO₄²⁻, to give Ru(III) with n × sulfate, at a net charge of +3 − 2n"], "method": {"solvent": "There are two models of the water, both inside a continuum. The fuller one gives each solute 12 explicit outer waters, beyond any that are bound to its centre. The other has no outer waters. The continuum has no hydrogen bonds, and hydrates small or highly charged ions too weakly, so without outer waters a reaction that neutralises charge is often too favourable by many powers of ten.", "structures": "The learned potential OrbMol-v2, with a cheap continuum and corrections from DFT, searched the number of bound waters, the donors, the protons' places, the shape and the conformation. The lowest forms were then relaxed in B3LYP-D4 by PySCF, in C-PCM water with SMD's radii, with def2-SVP on H to F, def2-TZVP on heavier atoms (less the main groups' f functions), and diffuse functions on N, chalcogens and halogens. They were ranked by their free energy in ωB97M-V, the main method, less 8 kJ/mol for each bound water, which is our estimate of its gain from outer waters. The lowest was given outer waters, as were any close second and any likely form with one or two more bound waters, which may last only among outer ones. The lowest of those was then taken, by that method and the potential's vibrations, or by DFT's own where those were in doubt. It's used in every method. The model with no outer waters uses the form from which that cluster was begun, which needn't be its own lowest. Except under its clusters, a species is described below as it is with no outer waters.", "outer_waters": "The learned potential searched about 250 arrangements of the outer waters on that form, and B3LYP-D4 relaxed the whole of the likeliest cluster in which the solute keeps its protons and ligands. Its vibrations are from one-sided differences of DFT's forces, less the potential's estimate of their anharmonic error. A solute X has the chemical potential of X(H₂O)₁₂, less that of (H₂O)₁₂ at a twelfth of the liquid's concentration. One minimum so stands for the liquid's many arrangements. Bound waters may come off as it relaxes, which leaves more than 12 outer ones, and those further ones are subtracted at water's own chemical potential. The solute's conformation isn't searched again among the waters, so it may keep an inner hydrogen bond that they would really open. A free ligand, or an ion with only water's ligands, usually has the mean of two or three independent searches. Any CCSD(T) value with outer waters is ωB97M-V's, plus what CCSD(T) changes in the reaction without them, in which each proton is for this counted as H₃O⁺ less H₂O. There is none if a species has another form among the waters.", "free_energies": "All methods share the terms for nuclear motion: a rigid rotor with B3LYP-D4's unscaled harmonic vibrations, from differences of its forces, with Grimme's free-rotor entropy for modes under about 100 cm⁻¹. Small imaginary wavenumbers, which waters' nearly free turns often give, count as real. The terms include the spin's multiplicity and the symmetry number, which for a complex and its clusters is that of its donors on the nearest ideal polyhedron, halved if it's chiral and its ligand isn't. A linear complex has the whole molecule's, if that is larger. Other forms, conformers and orbital degeneracy aren't counted. Solutes are at 1 mol/L, and water is the pure liquid.", "energies": "Final energies are single points by PySCF, in the def2-TZVPD basis with density fitting, in SMD's continuum of water at 25 °C, with SMD18's radii for Br and I and at least 2 Å for each metal. Elements past Kr have def2's scalar-relativistic core potentials, and there is no other relativity, no spin–orbit coupling and no counterpoise correction. The second continuum is C-PCM, with 1.2 times the van der Waals radii (1.32 Å for H, and at least 2.4 Å for metals) and no surface tensions. The values in a vacuum are on the same structures. There most ions with two or more negative charges don't bind their last electrons, which only the basis holds in. Open shells are unrestricted. Several fillings of the centre's open shell were tried where its levels lie close.", "water": "With outer waters, a water molecule's chemical potential is the step from (H₂O)₁₂ to (H₂O)₁₃, by the means of about 16 searches of each. Without them, it's that of one molecule in the continuum, at 55.34 mol/L.", "properties": "Charges, spins and Wiberg's bond orders are of ωB97M-V's orbitals in SMD, in intrinsic atomic orbitals that are built on the free atoms' Hartree–Fock orbitals. The frontier levels are that calculation's too, where the lowest empty one is often a diffuse state, and the dipole is about the centre of mass.", "tests": "Of 464 species that were searched again with twice the starts, 13 came out over 14 kJ/mol lower with outer waters, which is 2.5 powers of ten in a constant, and 13 as much higher. The largest fall was 25 kJ/mol. Of 925 searches of outer waters on ions that had several, 1 ended over 25 kJ/mol above their middle one, or the lower of two. Such a stray is left out, but wouldn't be noticed in a complex with a ligand, which nearly always has only one. In 189 reactions with no outer waters, ωB97M-V/def2-QZVPPD was 2.9 kJ/mol from the main method on average (4.2% of their free energies' mean size). In 189 reactions with no outer waters, ωB97M-V by Psi4 was 0.9 kJ/mol from the main method on average (1.3% of their free energies' mean size).", "runs": "The runs below include those on rival forms, whose warnings needn't apply to the forms that are used."}, "doubts": ["Some of these results are doubtful; see the notes after them."], "results": [{"model": "with 12 outer waters", "equation": "[Ru(H₂O)₆]³⁺ + SO₄²⁻ ⇌ [Ru(SO₄)(H₂O)₅]⁺ + H₂O", "known_error": "Against 553 binding constants that were measured, or follow from measured constants, ωB97M-V's values with 12 outer waters were 2.5 powers of ten off on average (50% of their mean size), with a mean error of +1.8. The other methods' average misses were: PBE0-D3(BJ) 3.3, r²SCAN-D4 2.9, CCSD(T) 2.5 (on 131). Between like-charged cases that differ only in the ion or the ligand, the 2741 changes were off by 67% of their measured mean size, and 92% of the 1754 of a power of ten or more had the right sign. Within one oxidation state, the 2708 changes were off by 67% of their measured mean size, and 92% of the 1736 of a power of ten or more had the right sign. The check of ωB97M-V, whose marks were 2 powers of ten, 50% and 85%, was missed. For the 270 with a ligand that we class, like this one, as binding by one donor, the mean error was +0.3, with a standard deviation of 1.9. For the 22 with this case's charges, the mean error was +1.6, with a standard deviation of 1.7. For the 24 with this ligand, the mean error was +0.9, with a standard deviation of 1.7. Too few have this ion to give an error for those.", "scatter": "Independent searches of one solute's outer waters scatter by about 6 kJ/mol, which here is a standard deviation of about 1.3 in the value.", "log₁₀ K of binding": {"ωB97M-V": 4.1, "PBE0-D3(BJ)": 5.9, "r²SCAN-D4": 5.2}, "agreement": "The 3 methods agree in sign, and span 1.8, or 44% of ωB97M-V's value. They share the structures and the model of the water, whose errors aren't in that spread."}, {"model": "with no outer waters", "equation": "[Ru(H₂O)₆]³⁺ + SO₄²⁻ ⇌ [Ru(SO₄)(H₂O)₅]⁺ + H₂O", "known_error": "Against 553 binding constants that were measured, or follow from measured constants, ωB97M-V's values with no outer waters were 9.3 powers of ten off on average (185% of their mean size), with a mean error of +9.3. The other methods' average misses were: PBE0-D3(BJ) 10.0, r²SCAN-D4 10.1, LC-ωPBE-D3(BJ) 10.4, CCSD(T) 9.1 (on 188). Between like-charged cases that differ only in the ion or the ligand, the 2741 changes were off by 121% of their measured mean size, and 93% of the 1754 of a power of ten or more had the right sign. Within one oxidation state, the 2708 changes were off by 120% of their measured mean size, and 93% of the 1736 of a power of ten or more had the right sign. The check of ωB97M-V, whose marks were 2 powers of ten, 50% and 85%, was missed. For the 270 with a ligand that we class, like this one, as binding by one donor, the mean error was +6.9, with a standard deviation of 5.1. For the 22 with this case's charges, the mean error was +14.4, with a standard deviation of 6.3. For the 24 with this ligand, the mean error was +8.6, with a standard deviation of 3.5. Too few have this ion to give an error for those.", "log₁₀ K of binding": {"ωB97M-V": 20.3, "PBE0-D3(BJ)": 22.0, "r²SCAN-D4": 23.5, "LC-ωPBE-D3(BJ)": 20.0}, "agreement": "The 4 methods agree in sign, and span 3.5, or 17% of ωB97M-V's value. They share the structures and the model of the water, whose errors aren't in that spread.", "in_another_continuum": {"ωB97M-V in C-PCM": 33.7}}], "free_energy's_parts_kJ_per_mol": {"ωB97M-V energy in a vacuum": -2504.5, "ωB97M-V SMD solvation": 2381.5, "B3LYP-D4 nuclear motion, with spin and symmetry": 7.1, "total with no outer waters": -116.0, "ωB97M-V change to the model with outer waters": 92.5, "total with 12 outer waters": -23.5}, "species": [{"species": "[Ru(H₂O)₆]³⁺", "spin": "doublet", "spins_tried": ["doublet"], "ωB97M-V_⟨S²⟩": 0.752, "coordination_number": 6, "shape": "octahedral", "bonds_to_the_centre": [{"donor": "H₂O", "B3LYP-D4_lengths_Å": [2.025, 2.026, 2.033, 2.034, 2.084, 2.084], "ωB97M-V_bond_orders": [0.41, 0.41, 0.41, 0.41, 0.35, 0.35]}], "ωB97M-V_charges_e": {"Ru": 1.47, "H₂O, on average": 0.26}, "ωB97M-V_spin_on_the_centre": 0.92, "most_positive_proton": {"on": "O", "ωB97M-V_charge_e": 0.459, "B3LYP-D4_bond_length_Å": 0.975}, "ωB97M-V_levels_eV": {"highest filled": -10.667, "lowest empty": -1.834}, "ωB97M-V_dipole_D": 0.03, "ωB97M-V_SMD_solvation_energy_kJ_per_mol": -1990.6, "B3LYP-D4_zero_point_energy_kJ_per_mol": 409.2, "symmetry_number": 24, "searched": {"relaxations by the learned potential": 396, "constitutions ranked by DFT": 6, "forms that DFT began to relax": 10}, "its_clusters_with_outer_waters": [{"hydrogen_bonds_given_to_the_outer_waters": 12, "hydrogen_bonds_taken_from_them": 2, "ωB97M-V_charge_on_them_e": 0.99, "B3LYP-D4_bonds_to_the_centre_Å": {"H₂O": [2.018, 2.02, 2.039, 2.05, 2.105, 2.11]}, "ωB97M-V_chemical_potential_less_that_with_no_outer_waters_kJ_per_mol": -108.7}, {"hydrogen_bonds_given_to_the_outer_waters": 12, "hydrogen_bonds_taken_from_them": 2, "ωB97M-V_charge_on_them_e": 0.98, "B3LYP-D4_bonds_to_the_centre_Å": {"H₂O": [2.026, 2.027, 2.041, 2.057, 2.096, 2.103]}, "ωB97M-V_chemical_potential_less_that_with_no_outer_waters_kJ_per_mol": -104.3}, {"hydrogen_bonds_given_to_the_outer_waters": 12, "hydrogen_bonds_taken_from_them": 2, "ωB97M-V_charge_on_them_e": 1.02, "B3LYP-D4_bonds_to_the_centre_Å": {"H₂O": [2.021, 2.027, 2.031, 2.058, 2.094, 2.121]}, "ωB97M-V_chemical_potential_less_that_with_no_outer_waters_kJ_per_mol": -104.6}]}, {"species": "SO₄²⁻", "spin": "singlet", "ωB97M-V_most_negative_donor's_charge_e": -1.14, "ωB97M-V_levels_eV": {"highest filled": -9.054, "lowest empty": 1.174}, "ωB97M-V_dipole_D": 0.01, "ωB97M-V_SMD_solvation_energy_kJ_per_mol": -984.4, "B3LYP-D4_zero_point_energy_kJ_per_mol": 39.5, "symmetry_number": 12, "searched": {"relaxations by the learned potential": 176, "constitutions ranked by DFT": 1, "forms that DFT began to relax": 1}, "its_clusters_with_outer_waters": [{"hydrogen_bonds_given_to_the_outer_waters": 0, "hydrogen_bonds_taken_from_them": 10, "ωB97M-V_charge_on_them_e": -0.57, "ωB97M-V_chemical_potential_less_that_with_no_outer_waters_kJ_per_mol": -30.4}, {"hydrogen_bonds_given_to_the_outer_waters": 0, "hydrogen_bonds_taken_from_them": 9, "ωB97M-V_charge_on_them_e": -0.55, "ωB97M-V_chemical_potential_less_that_with_no_outer_waters_kJ_per_mol": -24.2}, {"hydrogen_bonds_given_to_the_outer_waters": 0, "hydrogen_bonds_taken_from_them": 10, "ωB97M-V_charge_on_them_e": -0.57, "ωB97M-V_chemical_potential_less_that_with_no_outer_waters_kJ_per_mol": -30.1}]}, {"species": "[Ru(SO₄)(H₂O)₅]⁺", "spin": "doublet", "spins_tried": ["doublet"], "ωB97M-V_⟨S²⟩": 0.753, "coordination_number": 6, "shape": "octahedral", "opposite_each_other": ["H₂O and H₂O", "H₂O and H₂O", "H₂O and sulfuryl O of SO₄"], "bonds_to_the_centre": [{"donor": "sulfuryl O of SO₄", "B3LYP-D4_lengths_Å": [1.984], "ωB97M-V_bond_orders": [0.56]}, {"donor": "H₂O", "B3LYP-D4_lengths_Å": [2.046, 2.058, 2.07, 2.083, 2.094], "ωB97M-V_bond_orders": [0.41, 0.37, 0.34, 0.37, 0.33]}], "ωB97M-V_charges_e": {"Ru": 1.4, "SO₄": -1.41, "H₂O, on average": 0.2}, "ωB97M-V_spin_on_the_centre": 0.91, "most_positive_proton": {"on": "O", "ωB97M-V_charge_e": 0.453, "B3LYP-D4_bond_length_Å": 0.974}, "ωB97M-V_levels_eV": {"highest filled": -10.056, "lowest empty": -1.352}, "ωB97M-V_dipole_D": 28.18, "ωB97M-V_SMD_solvation_energy_kJ_per_mol": -562.6, "B3LYP-D4_zero_point_energy_kJ_per_mol": 384.9, "symmetry_number": 4, "searched": {"relaxations by the learned potential": 880, "constitutions ranked by DFT": 39, "forms that DFT began to relax": 21}, "other_forms": [{"form": "[Ru(HSO₄)(OH)(H₂O)₄]⁺", "spin": "doublet", "shape": "octahedral", "donors": {"sulfuryl O of HSO₄": 1, "H₂O": 4, "OH": 1}, "the_ligands'_movable_protons_are_on": {"sulfuryl O": 1}, "free_energy_above_it_with_no_outer_waters_kJ_per_mol": {"ωB97M-V": 10.0, "PBE0-D3(BJ)": 8.4, "r²SCAN-D4": 7.7, "LC-ωPBE-D3(BJ)": 10.2}}], "B3LYP-D4_harmonic_wavenumbers_cm⁻¹": "72i 61 111 133 144 146 160 167 170 180 197 214 229 246 273 290 398 412 418 428 431 448 458 465 489 502 509 564 603 609 652 755 767 787 790 795 815 978 994 1015 1108 1206 1582 1593 1598 1601 1602 3079 3177 3701 3703 3705 3739 3752 3773 3781 3782", "B3LYP-D4_atoms_Å": "Ru 0.000 0.000 0.000; O 0.698 1.616 0.915; S 0.551 3.061 0.322; O 1.219 3.024 -0.997; O 1.193 3.955 1.265; O -0.896 3.315 0.172; O -1.135 -0.454 1.655; O 1.098 0.496 -1.654; O -0.624 -1.749 -0.914; O -1.644 0.992 -0.807; O 1.570 -1.056 0.896; H -1.043 -1.355 2.014; H -2.088 -0.263 1.592; H 1.257 1.489 -1.621; H 1.968 0.063 -1.703; H -0.064 -2.538 -0.803; H -0.861 -1.697 -1.857; H -1.668 0.980 -1.779; H -1.588 1.953 -0.535; H 2.245 -0.476 1.292; H 2.052 -1.645 0.288", "its_clusters_with_outer_waters": [{"hydrogen_bonds_given_to_the_outer_waters": 8, "hydrogen_bonds_taken_from_them": 4, "ωB97M-V_charge_on_them_e": 0.59, "B3LYP-D4_bonds_to_the_centre_Å": {"sulfuryl O of SO₄": [2.024], "H₂O": [2.017, 2.054, 2.072, 2.085, 2.107]}, "ωB97M-V_chemical_potential_less_that_with_no_outer_waters_kJ_per_mol": -50.7}], "the_first_cluster's_B3LYP-D4_atoms_Å": "Ru 0.000 0.000 0.000; O -0.502 1.626 1.096; S -0.725 3.049 0.490; O 0.561 3.429 -0.144; O -1.075 3.914 1.604; O -1.792 2.935 -0.518; O -1.668 -0.972 0.701; O 1.611 1.045 -0.778; O 0.596 -1.640 -1.011; O -1.096 0.646 -1.679; O 1.003 -0.692 1.692; H -1.450 -1.773 1.246; H -2.281 -1.237 -0.045; H 1.376 2.008 -0.719; H 2.516 0.972 -0.337; H 0.709 -2.535 -0.571; H 0.439 -1.754 -1.987; H -0.483 0.786 -2.464; H -1.498 1.527 -1.459; H 1.985 -0.898 1.613; H 0.570 -1.503 2.050; O 0.987 -3.949 0.192; H 1.961 -3.949 0.416; H 0.818 -4.756 -0.318; O -0.521 -2.888 2.153; H -0.777 -3.409 2.928; H -0.034 -3.487 1.534; O 3.949 1.164 0.371; H 3.690 1.971 0.890; H 4.667 1.432 -0.253; O 3.567 -3.737 0.870; H 3.663 -2.785 1.126; H 4.189 -3.870 0.138; O 1.194 1.720 3.374; H 0.503 1.715 2.678; H 1.538 0.814 3.323; O 2.833 3.258 1.703; H 2.346 2.747 2.391; H 2.137 3.467 1.048; O 3.583 -1.140 1.689; H 3.874 -0.328 1.203; H 3.773 -0.967 2.643; O 0.265 -1.940 -3.647; H 0.830 -2.619 -4.050; H -0.637 -2.149 -3.939; O 0.750 0.803 -3.556; H 1.424 0.883 -2.856; H 0.715 -0.158 -3.756; O -3.080 -1.321 -1.509; H -2.888 -2.142 -1.988; H -2.473 -0.652 -1.891; O 3.963 -0.577 4.355; H 3.485 -1.204 4.921; H 3.554 0.282 4.549; O 5.901 1.911 -1.405; H 6.802 1.822 -1.055; H 5.898 1.364 -2.207"}], "notes_on_the_results": {"doubts": ["[Ru(SO₄)(H₂O)₅]⁺: In a cluster with outer waters: It has an imaginary wavenumber of 121i cm⁻¹, which was counted as real, so it may not be a minimum."]}, "run_times": ["a search by a learned potential (OrbMol-v2, with a cheap continuum), with single points by B3LYP-D4 in C-PCM water in PySCF, 4 runs (3 to 19 atoms): 18 to 195 s each on 8 vCPUs (AMD EPYC).", "relaxation of the likeliest forms by B3LYP-D4 in C-PCM water, in PySCF, 2 runs (19 atoms): 747 to 863 s each on 8 vCPUs (AMD EPYC).", "a search by a learned potential (OrbMol-v2, with a cheap continuum), with single points and forces by B3LYP-D4 in C-PCM water in PySCF (19 atoms): 160 s on 8 vCPUs (Intel Xeon).", "relaxation of the likeliest forms by B3LYP-D4 in C-PCM water, in PySCF, 2 runs (3 to 5 atoms): 17 to 28 s each on 4 vCPUs (AMD EPYC).", "vibrations by B3LYP-D4 in C-PCM water, in PySCF, 2 runs (3 to 5 atoms): 5 to 33 s each on 4 vCPUs (AMD EPYC).", "def2-TZVPD single points in PySCF, in four functionals in SMD water, and in ωB97M-V also in C-PCM and a vacuum, 14 runs (3 to 21 atoms): 11 to 2,153 s each on 4 vCPUs (AMD EPYC, Intel Xeon).", "vibrations by B3LYP-D4 in C-PCM water, in PySCF, 3 runs (19 to 21 atoms): 388 to 989 s each on 16 vCPUs (AMD EPYC).", "a search of outer waters by a learned potential (OrbMol-v2, with a cheap continuum), 8 runs (41 to 57 atoms): 677 to 1,372 s each on 32 vCPUs (AMD EPYC, Intel Xeon).", "relaxation with outer waters by B3LYP-D4 in C-PCM water, in PySCF, 6 runs (41 to 55 atoms): 546 to 1,447 s each on 16 vCPUs (AMD EPYC, Intel Xeon).", "vibrations with outer waters by B3LYP-D4 in C-PCM water, in PySCF, 16 runs (41 to 57 atoms): 1,433 to 2,643 s each on 32 vCPUs (AMD EPYC, Intel Xeon).", "def2-TZVPD single points in PySCF, in three functionals in SMD water, 6 runs (41 to 55 atoms): 486 to 2,246 s each on 16 vCPUs (AMD EPYC).", "a search by a learned potential (OrbMol-v2, with a cheap continuum), with single points by B3LYP-D4 in C-PCM water in PySCF, 2 runs (21 atoms): 248 to 301 s each on 16 vCPUs (AMD EPYC, Intel Xeon).", "relaxation of the likeliest forms by B3LYP-D4 in C-PCM water, in PySCF, 3 runs (21 atoms): 928 to 1,457 s each on 16 vCPUs (AMD EPYC).", "a search by a learned potential (OrbMol-v2, with a cheap continuum), with single points and forces by B3LYP-D4 in C-PCM water in PySCF, 2 runs (21 atoms): 501 to 518 s each on 16 vCPUs (AMD EPYC).", "relaxation with outer waters by B3LYP-D4 in C-PCM water, in PySCF, 2 runs (57 atoms): 2,011 to 2,661 s each on 32 vCPUs (AMD EPYC, Intel Xeon).", "def2-TZVPD single points in PySCF, in three functionals in SMD water, 2 runs (57 atoms): 1,329 to 1,373 s each on 32 vCPUs (AMD EPYC)."]}